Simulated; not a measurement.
{"material": "amorphous Si₆₄Al₃₆ oxynitride with 55% N", "nominal_atomic_percent": {"Al": 14.83, "N": 32.34, "O": 26.46, "Si": 26.37}, "how_its_cells_were_made": "The learned potential PET-MAD-S 1.6 cooled 6 melts of about 101 atoms (starting temperature 3700 to 4200 K) at 82 to 92 K/ps, with its pressure corrected to DFT's, to 45% of their starting temperature, and then to 300 K in a few ps. VASP, in r²SCAN+rVV10 without spin, then relaxed each glass's atoms and volume at 0 K. Springs kept the hot anions from pairing. So fast a quench leaves more disorder than a real glass has, and the composition may really crystallise or unmix.", "cell": "Number 3 of 6. One cell's values scatter about the glass's.", "atoms_in_the_cell": {"Al": 15, "N": 33, "O": 27, "Si": 27}, "structure": {"method": "A learned potential's quench, last relaxed in r²SCAN+rVV10 by our DFT code.", "cubic_cell_side_angstrom": 10.341, "positions_angstrom": {"Al": [[0.71, 7.01, 1.6], [0.48, 1.28, 7.85], [8.14, 6.72, 5.57], [3.2, 0.65, 8.88], [9.56, 6.87, 8.02], [9.44, 0.16, 2.58], [5.96, 0.01, 7.9], [5.64, 6.36, 3.72], [1.66, 1.62, 1.34], [10.1, 4.71, 4.04], [0.87, 7.32, 4.92], [1.37, 5.74, 7.47], [8.09, 2.88, 4.05], [2.85, 2.07, 4.78], [8.01, 2.72, 1.52]], "N": [[10.03, 1.01, 6.2], [4.14, 4.02, 2.51], [1.89, 3.35, 0.89], [3.32, 9.54, 2.42], [7.7, 0.62, 7.74], [5.02, 0.24, 6.26], [8.22, 9.13, 2.4], [5.72, 8.51, 8.22], [8.19, 3.49, 8.15], [4.95, 1.03, 9.06], [9.95, 5.37, 7.03], [7.38, 5.01, 5.9], [0.74, 8.74, 6.03], [4.96, 1.31, 1.56], [6.5, 5.61, 2.25], [4.9, 5.83, 5.42], [4.26, 7.05, 2.66], [5.91, 10.06, 3.7], [3.63, 8.26, 10.2], [6.08, 5.82, 8.21], [3.53, 8.28, 5.09], [4.78, 5.96, 0.2], [3.05, 9.37, 7.72], [0.93, 7.28, 8.37], [7.26, 1.75, 5.26], [0.65, 9.99, 8.6], [8.84, 4.22, 2.86], [2.29, 4.56, 8.56], [2.34, 0.43, 0.14], [9.2, 6.74, 1.51], [2.35, 0.48, 5.41], [7.39, 1.76, 0.03], [5.34, 3.61, 0.03]], "O": [[0.1, 0.67, 1.17], [8.06, 7.56, 7.24], [7.17, 7.74, 10.21], [0.3, 10.15, 3.74], [8.46, 6.13, 9.14], [9.24, 9.09, 10.29], [4.67, 3.97, 7.69], [6.6, 2.95, 2.77], [2.3, 1.95, 8.03], [4.64, 1.98, 4.25], [5.64, 8.85, 1.35], [2.21, 2.26, 3.09], [9.81, 1.83, 9.15], [8.73, 1.71, 2.81], [6.99, 7.49, 4.36], [8.13, 9.62, 5.18], [8.02, 4.33, 0.51], [3.64, 6.89, 7.59], [2.04, 6.19, 5.8], [10.29, 4.48, 9.78], [1.72, 5.9, 0.74], [9.41, 3.52, 5.26], [9.69, 6.45, 4.59], [2.79, 3.37, 5.96], [1.4, 4.71, 3.4], [1.15, 8.64, 0.88], [1.58, 7.53, 3.26]], "Si": [[5.02, 10.06, 2.24], [4.71, 7.48, 1.0], [5.12, 4.87, 9.23], [1.52, 4.58, 10.14], [2.7, 9.31, 0.82], [0.71, 10.3, 5.28], [5.86, 5.16, 6.65], [8.18, 5.41, 1.88], [8.33, 0.67, 6.14], [5.65, 1.86, 10.33], [8.76, 4.57, 9.38], [6.92, 7.32, 8.6], [8.2, 1.83, 8.85], [3.53, 9.78, 6.05], [3.01, 3.41, 7.56], [1.26, 8.75, 7.68], [4.09, 8.19, 8.52], [5.03, 2.56, 2.72], [2.38, 3.84, 2.43], [3.61, 6.78, 5.95], [0.33, 9.88, 10.25], [5.23, 4.8, 1.36], [5.81, 0.91, 4.96], [3.18, 8.12, 3.39], [8.34, 8.17, 0.96], [7.33, 9.07, 3.84], [8.76, 4.23, 6.66]]}}, "density": {"method": "The volume that VASP's r²SCAN+rVV10 gave after the learned potential's quench.", "known_error": "It was 4% from the measured density (root mean square) in 45 oxide glasses and dense films.", "g_per_cm3": 3.09}, "thermal_conductivity": {"method": "Calculated by the harmonic theory of Allen and Feldman, in r²SCAN+rVV10 without spin, by our plane-wave PAW DFT code. That relaxed the cell's atoms again at its volume, to 0.003 eV/Å, and found its force constants by perturbation theory, at 500 eV and Γ. They were interpolated to 4×4×4 wavevectors, with the long-ranged forces of the Born charges. A mode's diffusivity sums its couplings to the others by the heat flux, and we gave that sum's delta function a Gaussian's standard deviation of 1.7 meV, which is four spacings of the lower half of the modes. The modes have Bose–Einstein statistics, and the structure is frozen at every temperature. Anharmonicity, the long free paths of sound waves, any electrons' heat and a film's interfaces are left out.", "known_error": "It usually reads low, and it failed its check on films. For about 55 bulk oxide glasses at room temperature, it gave a median 0.8 of the measured value, and 0.65 to 1.1 for eight in ten. About a quarter of those were measured as diffusivities, which we multiplied by our own heat capacities. For 19 oxide and nitride films the median was 0.8 too, but that range was 0.5 to 1.6, and it predicted the changes between one laboratory's films no better than assuming none. In–Zn and In–Ga–Zn oxides read 0.45 to 0.75, and no oxide of Hf or Zr could be checked. Other temperatures are nearly unchecked, and the cold values can be much lower still, as Si₃N₄'s was at 100 K.", "cautions": ["Some of these results are doubtful; see the notes after them."], "at_300_k_w_per_m_k": 1.38, "along_x_y_and_z_at_300_k_w_per_m_k": [1.37, 1.25, 1.52], "by_temperature_w_per_m_k": {"100 K": 0.507, "150 K": 0.822, "200 K": 1.07, "250 K": 1.25, "300 K": 1.38, "400 K": 1.57, "500 K": 1.68, "600 K": 1.74}, "notes_on_the_results": {"cautions": ["In this cell, halving or doubling the Gaussian changes the value at 100 K by 12%."]}}, "dielectric_response": {"method": "Perturbation theory in r²SCAN+rVV10 by our DFT code, on a shifted 2×2×2 mesh, with the ions' part from the harmonic modes at Γ. One soft mode can dominate that part in a cell.", "known_error": "These weren't themselves checked against measurements. In 356 oxide cells both constants were a median 2% above those of a method in VASP, whose static constant erred by about 25% against measured oxides. That one was 1.6 to 1.8 times too high for five of nine films with much La or Zr, and only 0.4 to 0.6 of the four highest measured constants, those of Nb₂O₅, SrTa₂O₆, LaLuO₃ and a bismuth borate.", "electronic_dielectric_constant": 3.52, "static_dielectric_constant": 8.54, "mean_born_charges_e": {"Al": 2.84, "N": -2.32, "O": -2.0, "Si": 3.25}}, "run_times": ["r²SCAN+rVV10 relaxation, perturbation theory with a field and Allen–Feldman sums in our DFT code (102 atoms): 364 s on 16 vCPUs (AMD EPYC)."]}